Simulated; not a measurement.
{"formula": "Zr3TiC2Sb2", "space_group": "P3m1", "property": "electric field gradients and quadrupole couplings", "method": {"name": "r²SCAN", "program": "dft", "known_error": "In our tests on 74 crystals, 83 quadrupole couplings of various elements lay typically 10% from the measured ones, and within 25% four times in five, though small ones can be far off."}, "notes": ["The gradients are for atoms at rest. Vzz is the tensor's principal value of largest size. A coupling is the size of eQVzz/h, for the isotope's tabulated quadrupole moment Q (Stone, IAEA, INDC(NDS)-0833, 2021). A site's number counts its element's sites in the structure's order.", "Spin–orbit coupling is left out, which can move the gradients at and beside Sb. In our tests it moved some heavy elements' by next to nothing, and Bi's in Bi₂Se₃ by over half."], "values": {"sites": {"Zr1": {"Vzz_1e21_V_per_m2": 3.14, "asymmetry": 0.0, "isotope": "91Zr", "quadrupole_coupling_size_MHz": 13.4, "highest_NQR_line_MHz": 4.01}, "Zr2": {"Vzz_1e21_V_per_m2": 2.78, "asymmetry": 0.0, "isotope": "91Zr", "quadrupole_coupling_size_MHz": 11.8, "highest_NQR_line_MHz": 3.55}, "Zr3": {"Vzz_1e21_V_per_m2": 2.81, "asymmetry": 0.0, "isotope": "91Zr", "quadrupole_coupling_size_MHz": 11.9, "highest_NQR_line_MHz": 3.58}, "Ti": {"Vzz_1e21_V_per_m2": 0.69, "asymmetry": 0.0, "isotope": "49Ti", "quadrupole_coupling_size_MHz": 4.11, "highest_NQR_line_MHz": 0.881}, "C1": {"Vzz_1e21_V_per_m2": 0.15, "asymmetry": 0.0}, "C2": {"Vzz_1e21_V_per_m2": 0.13, "asymmetry": 0.0}, "Sb1": {"Vzz_1e21_V_per_m2": -21.8, "asymmetry": 0.0, "Vzz_axis": "along c", "isotope": "121Sb", "quadrupole_coupling_size_MHz": 286, "highest_NQR_line_MHz": 85.9}, "Sb2": {"Vzz_1e21_V_per_m2": -22.8, "asymmetry": 0.0, "Vzz_axis": "along c", "isotope": "121Sb", "quadrupole_coupling_size_MHz": 299, "highest_NQR_line_MHz": 89.8}}}, "structure": {"cell": {"a": 3.407, "c": 13.725}, "sites": [["Zr", "1a", 0, 0, 0], ["Zr", "1a", 0, 0, 0.3346], ["Zr", "1b", "1/3", "2/3", 0.5144], ["Ti", "1b", "1/3", "2/3", 0.8335], ["C", "1c", "2/3", "1/3", 0.4245], ["C", "1c", "2/3", "1/3", 0.9095], ["Sb", "1a", 0, 0, 0.6816], ["Sb", "1b", "1/3", "2/3", 0.1673]], "relaxed_in": "r²SCAN", "starting_structure": "a calculated one from the Open Quantum Materials Database"}, "ground_state": {"method": "r²SCAN", "program": "dft", "energy_above_hull_meV_per_atom": 55, "magnetic_order": "none"}, "notes_on_the_results": {"notes": ["By Löwdin's projections, Sb1's p orbital along the axis of Vzz holds 1.36 electrons, and the two across it 1.14 each on average; Sb2's p orbital along the axis of Vzz holds 1.34 electrons, and the two across it 1.12 each on average. These counts move charge from anions to cations, so they compare only between sites with like neighbours, and to about 0.03 electron. In our tests such counts followed large changes of a gradient, but not always those of about 10%.", "At Zr1, Zr2, Zr3, Ti, C1 and C2, a coarser mesh of k-points may change the gradient by up to a quarter, or by 0.04 × 10²¹ V/m² where it is small."]}, "run_times": {"this_property": ["r²SCAN single point with electric field gradients, 2 runs (8 atoms): 13 s (1,805 k-points) and 23 s (3,042 k-points) on 16 vCPUs (AMD EPYC).", "r²SCAN single point (8 atoms, 900 k-points): 35 s on 4 vCPUs (AMD EPYC).", "Together these used 12 vCPU-minutes."]}}